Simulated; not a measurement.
{"formula": "BaPtH4", "space_group": "Immm", "property": "effective masses", "method": {"name": "r²SCAN without spin–orbit coupling or phonons, as the bare bands' conductivity masses, averaged over each edge's carriers at 300 K", "program": "The DFT code and BoltzTraP2 26.3.1", "known_error": "In our tests against HSE06 with spin–orbit coupling, r²SCAN's mean masses were 8% off for the electrons of 12 semiconductors and 13% off for the holes of nine, which were mostly too light."}, "notes": ["A carrier's mass is the harmonic mean over directions.", "The distance to the next band is the least at one k-point, among the states within 0.1 eV of the edge.", "Spin–orbit coupling on its heavy atoms can change the masses markedly.", "Coordinates of k are in the reciprocal axes of the conventional cell.", "The remaining notes are on the crystal's structure and ground state.", "The gap in r²SCAN is typically 20 to 30% too narrow, by our tests.", "With spin–orbit coupling a gap in r²SCAN is usually too narrow, so it needn't be nearer the real one than the gap without."], "caution": "Some of these results are doubtful; see the notes after them.", "values": {"electron_mass_mₑ": 0.36, "electron_masses_by_direction_mₑ": {"along a": 0.23, "along b": 0.37, "along c": 0.67}, "electron_density_of_states_mass_mₑ": 0.6, "effective_density_of_conduction_states_at_300_K_per_cm3": 1.2e+19, "conduction_bottom_at": "near k = (0.55, 0, 0)", "distance_to_the_next_conduction_band_eV": 2.55, "hole_mass_mₑ": 0.82, "hole_masses_by_direction_mₑ": {"along b": 0.62, "along a": 0.98, "along c": 0.99}, "hole_density_of_states_mass_mₑ": 0.87, "effective_density_of_valence_states_at_300_K_per_cm3": 2e+19, "valence_top_at": "Γ", "distance_to_the_next_valence_band_eV": 0.13}, "structure": {"cell": {"a": 4.562, "b": 5.042, "c": 7.422}, "sites": [["Ba", "2a", 0, 0, 0], ["Pt", "2c", 0.5, 0.5, 0], ["H", "8l", 0, 0.2337, 0.3462]], "relaxed_in": "r²SCAN", "starting_structure": "a calculated one from the Alexandria database"}, "ground_state": {"method": "r²SCAN", "program": "dft", "energy_above_hull_meV_per_atom": 0, "magnetic_order": "none"}, "notes_on_the_results": {"notes": ["With spin–orbit coupling the valence top is at a point near k = (0.53, 0.01, 0.04), so the holes' masses may differ from these."]}, "run_times": {"this_property": ["r²SCAN single point with band energies, 5 runs (6 atoms, 5×5×5 k-mesh): from 5 s (bands at 248 k-points) to 8 s (bands at 272 k-points) on 4 vCPUs (AMD EPYC), summing to 33 s.", "BoltzTraP2, band interpolation and Boltzmann transport (6 atoms, 3 bands, 594 irreducible k-points): 8 s on 4 vCPUs (AMD EPYC).", "Together these used 2.7 vCPU-minutes."]}}